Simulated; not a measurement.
{"material": "Ti₃Cu₄ on ZnSe(001)", "family": "metallic compounds on III–V and II–VI semiconductors", "design": {"semiconductor": "ZnSe", "face": "(001)", "contact": "Ti3Cu4"}, "name": "Ti₃Cu₄ on ZnSe(001)", "semiconductor": "ZnSe", "semiconductor_face": "(001)", "contact": "Ti3Cu4", "contact_structure": "relaxed from COD 1525233", "contact_space_group": "I4/mmm", "spin": "none, so any magnetic order is left out", "terminating_element": null, "segregated_element": null, "method": "Periodic cells of alternating semiconductor and contact, each with two interfaces and its own orientation of the contact, which takes the strain. The learned potential PET-MAD chose each cell's endings and arrangement. Our DFT code then relaxed all but the semiconductor's middle in r²SCAN (PAW, 480 eV). A barrier joins r²SCAN's Fermi level to the bulk's HSE06 band edges through the electrostatic potential in that middle, with spin–orbit coupling in the valence edge. It and the interface energy are means of the cell's two interfaces. The interface energy is against the bulk semiconductor and the strained contact, whose strain energy is the learned potential's, at the chemical potentials given, which are in the middle of any range that is left free, and against the pure element for any added atoms. That with no reservoir has each cell at the potentials that favour it least, of those that the two crystals allow. A relaxation has settled once its forces are under 0.12 eV/Å and the next step promises under 0.03 eV, or once they are under 0.35 eV/Å and two steps have gained under 0.03 eV.", "check_against_measurements": {"summary": "This method failed its comparison with measurements on such contacts. Against 47 published barriers of cleanly laid contacts on III–V crystals, nearly all pure metals and two on an antimony-covered face, it was 0.30 eV off (root mean square), and 0.19 eV too low on average. The difference between two contacts on one crystal was 0.22 eV off, which is worse than the 0.17 eV of predicting none, though the difference between two semiconductors under one metal did beat that. These compounds, the ordered alloys and interface energies are unchecked. So these values are this method's, and aren't known to be a real contact's.", "properties": {}}, "notes": ["every interface is clean and at 0 K; the search lets the outer 3 to 4 Å of each crystal mix, which for a reactive metal can take up most or all of the contact, as that may be only 11 Å thick", "the search is short and can miss the lowest arrangement, and the barriers have no image lowering or band bending", "the k-mesh is shifted to leave out the zone's centre, so states at a band's very edge aren't sampled; a negative barrier means that the Fermi level lies in the band, and its size is rough", "VASP supplied the band edges' small steps from the k-mesh to the true extrema, and the spin–orbit shift", "the comparison with measurements above has no II–VI crystal; in a separate one, electron barriers on ZnS, ZnTe and CdTe were nearly 0.4 eV too low"], "caution": "Some of these results are doubtful; see the notes after them.", "electron_barrier_eV": 1.08, "hole_barrier_eV": 1.21, "hse06_band_gap_eV": 2.29, "interface_energy_J_per_m2": -0.23, "interface_energy_with_no_reservoir_J_per_m2": 0.73, "values_are": "means over the cells", "cells_without_a_result": 0, "barrier_standard_error_eV": 0.1, "barrier_standard_error_is": "from these cells' scatter", "chemical_potentials_against_the_elements_eV": {"Zn": -0.85, "Se": -0.85, "Ti": -0.16, "Cu": -0.12}, "cells": [{"contact_face": "(001)", "contact_strains_percent": [1.6, 1.6], "area_angstrom2": 80.3, "formula": "Cu32Se47Ti40Zn39", "electron_barrier_eV": 1.17, "hole_barrier_eV": 1.13, "interface_energy_J_per_m2": -0.36, "k_mesh": [4, 4, 1], "largest_force_eV_per_angstrom": 0.057, "relaxation_settled": true, "thickest_mixed_layer_angstrom": 0.0, "contact_atoms": 72, "contact_atoms_over_3.6_angstrom_from_the_semiconductors": 44, "structure_from_the_learned_potential": {"lattice_angstrom": [[4.007, 8.015, 0.0], [-8.015, 4.007, 0.0], [-3.697, 1.429, 37.371]], "species": ["Cu", "Cu", "Cu", "Cu", "Cu", "Cu", "Cu", "Cu", "Ti", "Ti", "Ti", "Ti", "Ti", "Ti", "Ti", "Ti", "Ti", "Ti", "Ti", "Ti", "Ti", "Ti", "Ti", "Ti", "Se", "Se", "Se", "Se", "Se", "Zn", "Se", "Zn", "Zn", "Zn", "Zn", "Se", "Se", "Se", "Se", "Se", "Zn", "Zn", "Zn", "Zn", "Zn", "Se", "Se", "Se", "Se", "Se", "Zn", "Zn", "Zn", "Zn", "Zn", "Se", "Se", "Se", "Se", "Se", "Zn", "Zn", "Zn", "Zn", "Zn", "Se", "Se", "Se", "Se", "Se", "Zn", "Zn", "Zn", "Zn", "Zn", "Se", "Se", "Se", "Se", "Se", "Zn", "Zn", "Zn", "Zn", "Zn", "Se", "Se", "Se", "Se", "Se", "Zn", "Zn", "Zn", "Zn", "Zn", "Se", "Se", "Se", "Se", "Se", "Zn", "Zn", "Zn", "Zn", "Se", "Se", "Se", "Se", "Se", "Se", "Ti", "Ti", "Ti", "Ti", "Ti", "Ti", "Ti", "Ti", "Ti", "Ti", "Ti", "Ti", "Ti", "Ti", "Ti", "Ti", "Cu", "Cu", "Cu", "Cu", "Cu", "Cu", "Cu", "Cu", "Cu", "Cu", "Cu", "Cu", "Cu", "Cu", "Cu", "Cu", "Ti", "Ti", "Ti", "Ti", "Ti", "Ti", "Ti", "Ti", "Cu", "Cu", "Cu", "Cu", "Cu", "Cu", "Cu", "Cu"], "cartesian_positions_angstrom": [[-5.276, 7.109, -16.232], [-4.216, 4.042, -16.202], [-1.239, 5.07, -16.195], [-0.255, 2.052, -16.191], [-2.259, 8.139, -16.179], [-3.284, 11.058, -16.173], [1.742, 6.082, -16.168], [0.761, 9.09, -16.148], [-3.284, 6.087, -14.929], [-6.242, 5.084, -14.86], [0.761, 4.058, -14.819], [-1.245, 10.118, -14.775], [-0.256, 7.081, -14.764], [-2.209, 3.067, -14.762], [-4.306, 9.067, -14.749], [2.752, 8.075, -14.739], [-1.297, 5.118, -13.218], [-2.304, 8.056, -13.172], [-3.235, 11.125, -13.154], [-4.275, 4.209, -13.091], [-5.243, 6.944, -13.074], [-0.072, 2.113, -13.037], [0.734, 9.101, -13.041], [1.651, 5.937, -12.93], [-2.193, 3.169, -12.02], [2.791, 8.07, -12.028], [-1.281, 10.181, -11.997], [-4.245, 9.029, -11.986], [-0.4, 7.046, -11.928], [0.81, 3.926, -11.215], [-4.24, 5.742, -11.037], [1.774, 5.928, -9.873], [-0.951, 2.065, -9.813], [-6.402, 5.97, -9.727], [-2.362, 6.041, -9.454], [-2.005, 8.181, -8.622], [2.038, 8.036, -8.599], [-6.099, 3.874, -8.599], [-1.951, 3.928, -8.444], [-5.964, 8.018, -8.338], [-0.039, 8.057, -7.182], [-4.166, 3.985, -7.138], [-3.965, 11.963, -7.109], [-3.845, 8.015, -7.041], [0.014, 4.043, -6.955], [-0.005, 10.017, -5.694], [-3.997, 5.983, -5.686], [-4.008, 10.011, -5.643], [-0.009, 1.969, -5.667], [0.003, 6.086, -5.669], [2.004, 6.011, -4.25], [-2.004, 2.004, -4.25], [-2.004, 6.011, -4.25], [-2.004, 10.018, -4.25], [-6.011, 6.011, -4.25], [2.004, 8.014, -2.834], [-2.004, 4.007, -2.834], [-2.004, 8.014, -2.834], [-6.011, 4.007, -2.834], [-6.011, 8.014, -2.834], [-4.007, 8.014, -1.417], [0.0, 0.0, -1.417], [0.0, 4.007, -1.417], [0.0, 8.014, -1.417], [-4.007, 4.007, -1.417], [-4.007, 10.018, 0.0], [0.0, 2.004, 0.0], [0.0, 6.011, 0.0], [0.0, 10.018, 0.0], [-4.007, 6.011, 0.0], [-2.004, 6.011, 1.417], [-2.004, 10.018, 1.417], [-6.011, 6.011, 1.417], [2.004, 6.011, 1.417], [-2.004, 2.004, 1.417], [-2.004, 8.014, 2.834], [-6.011, 4.007, 2.834], [-6.011, 8.014, 2.834], [2.004, 8.014, 2.834], [-2.004, 4.007, 2.834], [0.0, 4.007, 4.25], [0.0, 8.014, 4.25], [-4.007, 4.007, 4.25], [-4.007, 8.014, 4.25], [0.0, 0.0, 4.25], [-0.007, 6.007, 5.67], [-0.065, 10.022, 5.657], [-3.982, 6.004, 5.661], [-3.988, 10.02, 5.686], [0.022, 2.004, 5.675], [-2.051, 2.137, 6.987], [2.001, 5.856, 7.051], [-1.986, 5.964, 7.127], [-5.946, 6.059, 7.107], [-2.014, 9.914, 7.162], [1.977, 8.039, 8.343], [-5.961, 4.016, 8.552], [-2.222, 7.944, 8.575], [-2.154, 3.981, 8.555], [-5.832, 8.005, 8.592], [0.02, 3.394, 9.27], [-0.089, 7.99, 9.451], [-0.087, 0.841, 9.548], [-5.913, 5.0, 10.836], [0.089, 6.411, 11.653], [-0.944, 9.57, 11.71], [3.155, 7.515, 11.798], [-3.045, 5.479, 11.786], [-4.056, 8.46, 11.809], [-1.891, 2.528, 11.831], [0.248, 1.581, 12.818], [-1.974, 7.49, 12.843], [1.091, 8.499, 12.852], [-2.917, 10.514, 12.935], [-3.997, 3.521, 12.937], [-0.906, 4.488, 12.944], [2.034, 5.456, 12.951], [-5.072, 6.48, 12.981], [3.111, 7.54, 14.547], [-1.909, 2.487, 14.557], [-0.934, 9.491, 14.559], [-2.974, 5.501, 14.557], [-3.964, 8.496, 14.576], [0.055, 6.516, 14.572], [1.047, 3.516, 14.673], [-5.958, 4.487, 14.678], [1.09, 8.507, 15.955], [-1.962, 7.498, 15.962], [2.086, 5.564, 15.973], [-3.911, 3.472, 15.972], [-2.954, 10.471, 15.984], [-0.988, 4.524, 15.971], [-4.942, 6.508, 16.001], [0.058, 1.498, 16.002], [-1.932, 2.489, 17.231], [3.088, 7.52, 17.236], [-5.938, 4.478, 17.26], [-0.938, 9.494, 17.226], [0.052, 6.516, 17.222], [1.062, 3.531, 17.253], [-3.957, 8.507, 17.249], [-2.966, 5.504, 17.235], [-3.939, 3.483, 18.58], [1.064, 8.505, 18.575], [0.078, 1.5, 18.583], [-2.943, 10.505, 18.6], [-1.957, 7.507, 18.583], [-0.954, 4.509, 18.561], [2.063, 5.528, 18.58], [-4.956, 6.508, 18.588], [-1.929, 2.48, 19.904], [3.072, 7.52, 19.926], [-5.93, 4.486, 19.93], [-0.944, 9.498, 19.938], [0.047, 6.512, 19.92], [1.065, 3.524, 19.886], [-3.959, 8.52, 19.941], [-2.957, 5.502, 19.91]]}, "structure_relaxed_in_r2scan": {"lattice_angstrom": [[4.007, 8.015, 0.0], [-8.015, 4.007, 0.0], [-3.7, 1.436, 37.391]], "species": ["Cu", "Cu", "Cu", "Cu", "Cu", "Cu", "Cu", "Cu", "Ti", "Ti", "Ti", "Ti", "Ti", "Ti", "Ti", "Ti", "Ti", "Ti", "Ti", "Ti", "Ti", "Ti", "Ti", "Ti", "Se", "Se", "Se", "Se", "Se", "Zn", "Se", "Zn", "Zn", "Zn", "Zn", "Se", "Se", "Se", "Se", "Se", "Zn", "Zn", "Zn", "Zn", "Zn", "Se", "Se", "Se", "Se", "Se", "Zn", "Zn", "Zn", "Zn", "Zn", "Se", "Se", "Se", "Se", "Se", "Zn", "Zn", "Zn", "Zn", "Zn", "Se", "Se", "Se", "Se", "Se", "Zn", "Zn", "Zn", "Zn", "Zn", "Se", "Se", "Se", "Se", "Se", "Zn", "Zn", "Zn", "Zn", "Zn", "Se", "Se", "Se", "Se", "Se", "Zn", "Zn", "Zn", "Zn", "Zn", "Se", "Se", "Se", "Se", "Se", "Zn", "Zn", "Zn", "Zn", "Se", "Se", "Se", "Se", "Se", "Se", "Ti", "Ti", "Ti", "Ti", "Ti", "Ti", "Ti", "Ti", "Ti", "Ti", "Ti", "Ti", "Ti", "Ti", "Ti", "Ti", "Cu", "Cu", "Cu", "Cu", "Cu", "Cu", "Cu", "Cu", "Cu", "Cu", "Cu", "Cu", "Cu", "Cu", "Cu", "Cu", "Ti", "Ti", "Ti", "Ti", "Ti", "Ti", "Ti", "Ti", "Cu", "Cu", "Cu", "Cu", "Cu", "Cu", "Cu", "Cu"], "cartesian_positions_angstrom": [[-5.264, 7.092, -16.239], [-4.209, 4.04, -16.211], [-1.236, 5.061, -16.19], [-0.248, 2.05, -16.191], [-2.26, 8.131, -16.184], [-3.271, 11.047, -16.173], [1.746, 6.08, -16.187], [0.762, 9.088, -16.173], [-3.275, 6.081, -14.919], [-6.243, 5.069, -14.88], [0.788, 4.054, -14.827], [-1.222, 10.107, -14.798], [-0.24, 7.092, -14.802], [-2.224, 3.049, -14.787], [-4.305, 9.062, -14.771], [2.744, 8.071, -14.767], [-1.269, 5.106, -13.268], [-2.292, 8.053, -13.208], [-3.228, 11.106, -13.18], [-4.285, 4.204, -13.094], [-5.23, 6.906, -13.084], [-0.082, 2.084, -13.084], [0.742, 9.098, -13.037], [1.66, 5.952, -12.923], [-2.154, 3.202, -12.008], [2.831, 8.073, -12.022], [-1.278, 10.189, -11.979], [-4.255, 8.972, -11.98], [-0.426, 7.024, -11.924], [0.769, 3.964, -11.244], [-4.291, 5.728, -11.018], [1.758, 5.9, -9.888], [-0.949, 2.052, -9.771], [-6.4, 5.998, -9.711], [-2.418, 6.052, -9.43], [-2.012, 8.196, -8.62], [2.033, 8.033, -8.622], [-6.118, 3.878, -8.592], [-1.959, 3.938, -8.44], [-5.953, 8.026, -8.312], [-0.048, 8.06, -7.184], [-4.181, 3.985, -7.134], [-3.986, 11.969, -7.099], [-3.842, 8.019, -7.028], [0.016, 4.052, -6.949], [-0.007, 10.017, -5.691], [-3.995, 5.978, -5.679], [-4.007, 10.017, -5.634], [-0.011, 1.975, -5.661], [0.005, 6.096, -5.663], [2.004, 6.011, -4.25], [-2.004, 2.004, -4.25], [-2.004, 6.011, -4.25], [-2.004, 10.018, -4.25], [-6.011, 6.011, -4.25], [2.004, 8.014, -2.834], [-2.004, 4.007, -2.834], [-2.004, 8.014, -2.834], [-6.011, 4.007, -2.834], [-6.011, 8.014, -2.834], [-4.007, 8.014, -1.417], [0.0, 0.0, -1.417], [0.0, 4.007, -1.417], [0.0, 8.014, -1.417], [-4.007, 4.007, -1.417], [-4.007, 10.018, 0.0], [0.0, 2.004, 0.0], [0.0, 6.011, 0.0], [0.0, 10.018, 0.0], [-4.007, 6.011, 0.0], [-2.004, 6.011, 1.417], [-2.004, 10.018, 1.417], [-6.011, 6.011, 1.417], [2.004, 6.011, 1.417], [-2.004, 2.004, 1.417], [-2.004, 8.014, 2.834], [-6.011, 4.007, 2.834], [-6.011, 8.014, 2.834], [2.004, 8.014, 2.834], [-2.004, 4.007, 2.834], [0.0, 4.007, 4.25], [0.0, 8.014, 4.25], [-4.007, 4.007, 4.25], [-4.007, 8.014, 4.25], [0.0, 0.0, 4.25], [-0.009, 6.004, 5.666], [-0.068, 10.02, 5.651], [-3.981, 6.0, 5.656], [-3.988, 10.018, 5.678], [0.029, 2.004, 5.673], [-2.052, 2.142, 6.977], [2.0, 5.837, 7.04], [-1.989, 5.951, 7.13], [-5.941, 6.042, 7.114], [-2.019, 9.893, 7.16], [1.978, 8.028, 8.325], [-5.951, 3.994, 8.557], [-2.245, 7.929, 8.575], [-2.132, 3.97, 8.563], [-5.818, 8.002, 8.586], [0.044, 3.343, 9.242], [-0.095, 7.934, 9.401], [-0.094, 0.804, 9.534], [-5.928, 5.071, 10.789], [0.092, 6.419, 11.606], [-0.95, 9.605, 11.667], [3.181, 7.526, 11.781], [-3.058, 5.488, 11.762], [-4.067, 8.471, 11.798], [-1.863, 2.557, 11.821], [0.264, 1.588, 12.798], [-1.967, 7.506, 12.848], [1.09, 8.526, 12.862], [-2.902, 10.541, 12.958], [-3.997, 3.528, 12.962], [-0.894, 4.512, 12.955], [2.019, 5.462, 12.951], [-5.069, 6.487, 12.967], [3.083, 7.541, 14.567], [-1.906, 2.484, 14.566], [-0.931, 9.495, 14.58], [-2.953, 5.514, 14.571], [-3.957, 8.513, 14.586], [0.054, 6.531, 14.597], [1.05, 3.511, 14.675], [-5.955, 4.502, 14.699], [1.089, 8.521, 15.961], [-1.973, 7.51, 15.966], [2.08, 5.551, 15.972], [-3.9, 3.479, 15.971], [-2.956, 10.483, 15.981], [-0.98, 4.516, 15.966], [-4.932, 6.524, 15.998], [0.054, 1.5, 16.004], [-1.926, 2.494, 17.226], [3.084, 7.519, 17.229], [-5.926, 4.486, 17.263], [-0.935, 9.502, 17.223], [0.046, 6.518, 17.216], [1.065, 3.533, 17.247], [-3.963, 8.517, 17.241], [-2.96, 5.505, 17.226], [-3.93, 3.486, 18.594], [1.067, 8.506, 18.588], [0.085, 1.502, 18.59], [-2.939, 10.51, 18.601], [-1.958, 7.511, 18.591], [-0.95, 4.508, 18.566], [2.059, 5.531, 18.59], [-4.952, 6.51, 18.595], [-1.923, 2.474, 19.923], [3.073, 7.524, 19.946], [-5.92, 4.493, 19.954], [-0.935, 9.502, 19.964], [0.046, 6.513, 19.946], [1.074, 3.524, 19.912], [-3.972, 8.52, 19.96], [-2.959, 5.5, 19.931]]}}, {"contact_face": "(001)", "contact_strains_percent": [6.2, -6.7], "area_angstrom2": 96.3, "formula": "Cu40Se57Ti49Zn47", "electron_barrier_eV": 0.87, "hole_barrier_eV": 1.42, "interface_energy_J_per_m2": -0.1, "rough_electron_barriers_at_the_semiconductors_upper_and_lower_faces_from_the_field_in_its_middle_eV": [1.08, 0.66], "k_mesh": [4, 4, 1], "largest_force_eV_per_angstrom": 0.096, "relaxation_settled": true, "thickest_mixed_layer_angstrom": 0.8, "contact_atoms": 89, "contact_atoms_over_3.6_angstrom_from_the_semiconductors": 56, "structure_from_the_learned_potential": {"lattice_angstrom": [[4.007, 8.015, 0.0], [-8.015, 8.015, 0.0], [-4.246, 3.493, 37.947]], "species": ["Cu", "Cu", "Cu", "Cu", "Cu", "Cu", "Cu", "Cu", "Cu", "Cu", "Ti", "Ti", "Ti", "Ti", "Ti", "Ti", "Ti", "Ti", "Ti", "Ti", "Se", "Ti", "Ti", "Ti", "Ti", "Ti", "Ti", "Ti", "Ti", "Ti", "Se", "Se", "Se", "Se", "Se", "Se", "Zn", "Se", "Zn", "Zn", "Zn", "Zn", "Zn", "Se", "Se", "Se", "Se", "Se", "Se", "Zn", "Zn", "Zn", "Zn", "Zn", "Zn", "Se", "Se", "Se", "Se", "Se", "Se", "Zn", "Zn", "Zn", "Zn", "Zn", "Zn", "Se", "Se", "Se", "Se", "Se", "Se", "Zn", "Zn", "Zn", "Zn", "Zn", "Zn", "Se", "Se", "Se", "Se", "Se", "Se", "Zn", "Zn", "Zn", "Zn", "Zn", "Zn", "Se", "Se", "Se", "Se", "Se", "Se", "Zn", "Zn", "Zn", "Zn", "Zn", "Zn", "Se", "Se", "Se", "Se", "Se", "Se", "Zn", "Zn", "Zn", "Zn", "Zn", "Zn", "Se", "Se", "Se", "Se", "Se", "Se", "Zn", "Zn", "Zn", "Zn", "Zn", "Se", "Se", "Se", "Se", "Se", "Se", "Se", "Ti", "Ti", "Ti", "Ti", "Ti", "Ti", "Ti", "Ti", "Ti", "Ti", "Ti", "Ti", "Ti", "Ti", "Ti", "Ti", "Ti", "Ti", "Ti", "Ti", "Cu", "Cu", "Cu", "Cu", "Cu", "Cu", "Cu", "Cu", "Cu", "Cu", "Cu", "Cu", "Cu", "Cu", "Cu", "Cu", "Cu", "Cu", "Cu", "Cu", "Ti", "Ti", "Ti", "Ti", "Ti", "Ti", "Ti", "Ti", "Ti", "Ti", "Cu", "Cu", "Cu", "Cu", "Cu", "Cu", "Cu", "Cu", "Cu", "Cu"], "cartesian_positions_angstrom": [[-1.379, 8.417, -16.337], [-0.695, 4.914, -16.357], [-3.411, 4.425, -16.27], [1.242, 9.01, -16.25], [2.46, 6.287, -16.265], [-2.114, 11.916, -16.183], [0.35, 2.244, -16.193], [-4.908, 11.01, -16.161], [-4.026, 7.836, -16.103], [-2.925, 15.014, -16.094], [0.451, 6.929, -15.008], [-0.422, 10.562, -14.915], [-2.316, 6.226, -14.891], [-1.669, 3.097, -14.839], [1.253, 4.154, -14.81], [3.186, 8.203, -14.695], [-3.104, 9.933, -14.684], [-5.067, 5.806, -14.655], [-5.908, 9.009, -14.671], [-3.927, 13.029, -14.651], [-1.275, 8.284, -13.763], [1.07, 9.171, -13.074], [0.13, 2.259, -13.024], [2.086, 6.143, -13.016], [-3.872, 7.812, -13.032], [-0.608, 5.04, -12.945], [-4.996, 11.063, -12.985], [-2.962, 15.04, -12.969], [-3.201, 4.379, -12.97], [-1.998, 11.858, -12.877], [3.055, 8.279, -11.938], [-5.934, 9.011, -11.947], [-4.024, 13.056, -11.773], [-4.878, 5.91, -11.778], [-3.084, 9.888, -11.817], [0.087, 10.571, -11.242], [1.011, 3.83, -10.958], [0.385, 6.594, -11.125], [-1.545, 3.334, -10.896], [-1.996, 5.878, -10.466], [-1.737, 9.942, -9.679], [-5.995, 6.036, -9.486], [1.771, 6.174, -9.1], [-2.001, 7.837, -8.648], [-6.045, 11.915, -8.584], [-1.96, 4.129, -8.549], [-6.048, 8.155, -8.56], [2.068, 8.344, -8.437], [-2.029, 11.957, -8.402], [-4.035, 7.969, -7.192], [0.033, 8.012, -7.124], [-0.027, 4.02, -7.08], [-3.921, 4.004, -7.066], [-7.988, 8.043, -7.053], [-4.054, 11.982, -7.01], [0.014, 2.039, -5.648], [0.008, 6.026, -5.676], [-0.015, 10.009, -5.684], [-3.999, 6.021, -5.69], [-4.013, 9.951, -5.699], [-4.019, 14.018, -5.676], [-6.011, 6.011, -4.25], [-6.011, 10.018, -4.25], [2.004, 6.011, -4.25], [-2.004, 2.004, -4.25], [-2.004, 6.011, -4.25], [-2.004, 10.018, -4.25], [-6.011, 8.014, -2.834], [-6.011, 12.022, -2.834], [2.004, 8.014, -2.834], [-2.004, 4.007, -2.834], [-2.004, 8.014, -2.834], [-2.004, 12.022, -2.834], [-4.007, 4.007, -1.417], [-4.007, 8.014, -1.417], [-4.007, 12.022, -1.417], [-8.014, 8.014, -1.417], [0.0, 4.007, -1.417], [0.0, 8.014, -1.417], [-4.007, 6.011, 0.0], [-4.007, 10.018, 0.0], [-4.007, 14.025, 0.0], [0.0, 2.004, 0.0], [0.0, 6.011, 0.0], [0.0, 10.018, 0.0], [-2.004, 2.004, 1.417], [-2.004, 6.011, 1.417], [-2.004, 10.018, 1.417], [-6.011, 6.011, 1.417], [-6.011, 10.018, 1.417], [2.004, 6.011, 1.417], [-2.004, 4.007, 2.834], [-2.004, 8.014, 2.834], [-2.004, 12.022, 2.834], [-6.011, 8.014, 2.834], [-6.011, 12.022, 2.834], [2.004, 8.014, 2.834], [-8.014, 8.014, 4.25], [0.0, 4.007, 4.25], [0.0, 8.014, 4.25], [-4.007, 4.007, 4.25], [-4.007, 8.014, 4.25], [-4.007, 12.022, 4.25], [0.002, 2.014, 5.684], [0.014, 6.008, 5.682], [0.003, 10.022, 5.677], [-3.976, 5.998, 5.685], [-4.043, 10.022, 5.66], [-4.045, 14.019, 5.652], [-2.035, 14.015, 6.998], [-2.034, 10.008, 7.014], [-2.005, 2.164, 7.102], [2.003, 5.906, 7.121], [-6.01, 10.153, 7.126], [-1.954, 5.855, 7.137], [-5.966, 8.016, 8.399], [2.094, 8.057, 8.458], [-2.042, 8.004, 8.461], [-2.07, 12.002, 8.468], [1.82, 4.029, 8.654], [-1.874, 3.974, 8.682], [0.018, 8.073, 9.564], [-3.989, 4.671, 9.555], [-4.071, 7.038, 9.668], [-4.109, 12.254, 9.699], [-7.901, 8.097, 9.801], [-4.314, 14.236, 11.424], [-7.074, 9.639, 11.542], [0.126, 8.469, 12.017], [-3.881, 10.807, 12.015], [-0.788, 11.766, 12.079], [-3.106, 7.614, 12.108], [0.477, 5.068, 12.149], [-1.918, 9.662, 13.127], [-5.055, 8.817, 13.208], [-2.864, 12.962, 13.208], [1.812, 7.059, 13.273], [-1.199, 6.422, 13.311], [-0.31, 2.972, 13.35], [-7.644, 7.932, 13.357], [1.025, 10.466, 13.355], [-5.64, 11.986, 13.324], [-3.972, 5.672, 13.38], [-3.812, 10.742, 14.886], [-0.957, 11.696, 14.934], [-2.987, 7.758, 14.941], [-0.125, 8.446, 14.964], [0.62, 5.192, 14.986], [-5.836, 6.696, 15.068], [-2.156, 4.453, 15.113], [2.648, 9.158, 15.141], [-6.589, 9.943, 15.183], [-4.587, 13.928, 15.174], [-1.874, 9.807, 16.382], [-1.142, 6.49, 16.415], [0.832, 10.464, 16.451], [-3.855, 5.828, 16.466], [-2.891, 12.525, 16.475], [-5.608, 11.943, 16.471], [-4.888, 8.571, 16.467], [1.619, 7.201, 16.483], [-0.344, 3.232, 16.511], [-7.604, 7.927, 16.542], [-2.136, 4.472, 17.746], [-0.141, 8.488, 17.677], [-2.827, 7.819, 17.671], [-0.832, 11.836, 17.684], [-3.93, 10.519, 17.654], [-6.631, 9.931, 17.764], [-5.936, 6.482, 17.724], [-4.624, 13.929, 17.753], [0.647, 5.246, 17.703], [2.653, 9.287, 17.762], [-1.115, 6.483, 19.104], [0.867, 10.509, 19.148], [-1.892, 9.747, 19.042], [-3.894, 5.732, 19.124], [-2.896, 12.562, 19.084], [-5.633, 11.922, 19.09], [-4.886, 8.545, 19.039], [-7.644, 7.917, 19.12], [1.651, 7.282, 19.11], [-0.333, 3.276, 19.165], [-2.118, 4.461, 20.564], [-0.137, 8.479, 20.49], [-2.83, 7.812, 20.466], [-0.88, 11.815, 20.516], [-3.922, 10.457, 20.402], [-6.615, 9.902, 20.463], [-5.971, 6.443, 20.461], [-4.653, 13.939, 20.456], [0.689, 5.327, 20.548], [2.682, 9.354, 20.561]]}, "structure_relaxed_in_r2scan": {"lattice_angstrom": [[4.007, 8.015, 0.0], [-8.015, 8.015, 0.0], [-4.247, 3.479, 37.959]], "species": ["Cu", "Cu", "Cu", "Cu", "Cu", "Cu", "Cu", "Cu", "Cu", "Cu", "Ti", "Ti", "Ti", "Ti", "Ti", "Ti", "Ti", "Ti", "Ti", "Ti", "Se", "Ti", "Ti", "Ti", "Ti", "Ti", "Ti", "Ti", "Ti", "Ti", "Se", "Se", "Se", "Se", "Se", "Se", "Zn", "Se", "Zn", "Zn", "Zn", "Zn", "Zn", "Se", "Se", "Se", "Se", "Se", "Se", "Zn", "Zn", "Zn", "Zn", "Zn", "Zn", "Se", "Se", "Se", "Se", "Se", "Se", "Zn", "Zn", "Zn", "Zn", "Zn", "Zn", "Se", "Se", "Se", "Se", "Se", "Se", "Zn", "Zn", "Zn", "Zn", "Zn", "Zn", "Se", "Se", "Se", "Se", "Se", "Se", "Zn", "Zn", "Zn", "Zn", "Zn", "Zn", "Se", "Se", "Se", "Se", "Se", "Se", "Zn", "Zn", "Zn", "Zn", "Zn", "Zn", "Se", "Se", "Se", "Se", "Se", "Se", "Zn", "Zn", "Zn", "Zn", "Zn", "Zn", "Se", "Se", "Se", "Se", "Se", "Se", "Zn", "Zn", "Zn", "Zn", "Zn", "Se", "Se", "Se", "Se", "Se", "Se", "Se", "Ti", "Ti", "Ti", "Ti", "Ti", "Ti", "Ti", "Ti", "Ti", "Ti", "Ti", "Ti", "Ti", "Ti", "Ti", "Ti", "Ti", "Ti", "Ti", "Ti", "Cu", "Cu", "Cu", "Cu", "Cu", "Cu", "Cu", "Cu", "Cu", "Cu", "Cu", "Cu", "Cu", "Cu", "Cu", "Cu", "Cu", "Cu", "Cu", "Cu", "Ti", "Ti", "Ti", "Ti", "Ti", "Ti", "Ti", "Ti", "Ti", "Ti", "Cu", "Cu", "Cu", "Cu", "Cu", "Cu", "Cu", "Cu", "Cu", "Cu"], "cartesian_positions_angstrom": [[-1.391, 8.424, -16.317], [-0.669, 4.95, -16.368], [-3.425, 4.435, -16.264], [1.267, 9.06, -16.225], [2.43, 6.239, -16.252], [-2.13, 11.927, -16.19], [0.336, 2.193, -16.184], [-4.899, 11.033, -16.154], [-4.031, 7.832, -16.09], [-2.917, 15.033, -16.101], [0.456, 6.965, -14.976], [-0.434, 10.58, -14.913], [-2.286, 6.22, -14.877], [-1.642, 3.154, -14.835], [1.232, 4.145, -14.812], [3.199, 8.184, -14.71], [-3.086, 9.955, -14.661], [-5.074, 5.813, -14.664], [-5.895, 9.002, -14.663], [-3.924, 13.038, -14.663], [-1.257, 8.287, -13.744], [1.08, 9.223, -13.122], [0.132, 2.265, -13.025], [2.084, 6.135, -13.0], [-3.847, 7.8, -13.032], [-0.623, 5.011, -12.928], [-5.011, 11.082, -13.0], [-2.968, 15.045, -12.982], [-3.199, 4.377, -12.968], [-2.006, 11.863, -12.897], [3.034, 8.288, -11.94], [-5.939, 9.016, -11.94], [-4.041, 13.071, -11.72], [-4.883, 5.903, -11.765], [-3.09, 9.904, -11.808], [0.079, 10.542, -11.23], [1.0, 3.873, -10.999], [0.404, 6.531, -11.104], [-1.546, 3.336, -10.908], [-2.016, 5.878, -10.502], [-1.762, 9.939, -9.682], [-5.964, 6.038, -9.501], [1.801, 6.166, -9.085], [-2.007, 7.826, -8.642], [-6.042, 11.9, -8.597], [-1.967, 4.108, -8.546], [-6.052, 8.154, -8.549], [2.066, 8.343, -8.418], [-2.026, 11.962, -8.396], [-4.042, 7.967, -7.187], [0.027, 8.005, -7.118], [-0.025, 4.012, -7.099], [-3.913, 3.997, -7.065], [-7.983, 8.033, -7.045], [-4.064, 11.981, -7.015], [0.014, 2.037, -5.642], [0.006, 6.016, -5.671], [-0.015, 10.006, -5.674], [-4.0, 6.014, -5.68], [-4.011, 9.954, -5.69], [-4.017, 14.01, -5.667], [-6.011, 6.011, -4.25], [-6.011, 10.018, -4.25], [2.004, 6.011, -4.25], [-2.004, 2.004, -4.25], [-2.004, 6.011, -4.25], [-2.004, 10.018, -4.25], [-6.011, 8.014, -2.834], [-6.011, 12.022, -2.834], [2.004, 8.014, -2.834], [-2.004, 4.007, -2.834], [-2.004, 8.014, -2.834], [-2.004, 12.022, -2.834], [-4.007, 4.007, -1.417], [-4.007, 8.014, -1.417], [-4.007, 12.022, -1.417], [-8.014, 8.014, -1.417], [0.0, 4.007, -1.417], [0.0, 8.014, -1.417], [-4.007, 6.011, 0.0], [-4.007, 10.018, 0.0], [-4.007, 14.025, 0.0], [0.0, 2.004, 0.0], [0.0, 6.011, 0.0], [0.0, 10.018, 0.0], [-2.004, 2.004, 1.417], [-2.004, 6.011, 1.417], [-2.004, 10.018, 1.417], [-6.011, 6.011, 1.417], [-6.011, 10.018, 1.417], [2.004, 6.011, 1.417], [-2.004, 4.007, 2.834], [-2.004, 8.014, 2.834], [-2.004, 12.022, 2.834], [-6.011, 8.014, 2.834], [-6.011, 12.022, 2.834], [2.004, 8.014, 2.834], [-8.014, 8.014, 4.25], [0.0, 4.007, 4.25], [0.0, 8.014, 4.25], [-4.007, 4.007, 4.25], [-4.007, 8.014, 4.25], [-4.007, 12.022, 4.25], [0.004, 2.016, 5.661], [0.01, 6.007, 5.669], [-0.002, 10.023, 5.66], [-3.97, 5.998, 5.677], [-4.043, 10.024, 5.641], [-4.033, 14.021, 5.644], [-2.023, 14.01, 7.015], [-2.04, 10.013, 7.015], [-2.007, 2.154, 7.082], [2.007, 5.899, 7.108], [-6.01, 10.17, 7.117], [-1.951, 5.85, 7.15], [-5.943, 8.04, 8.378], [2.097, 8.053, 8.425], [-2.039, 8.017, 8.452], [-2.072, 11.99, 8.469], [1.806, 4.037, 8.637], [-1.874, 3.949, 8.658], [0.028, 8.127, 9.542], [-3.972, 4.698, 9.569], [-4.069, 7.037, 9.648], [-4.118, 12.248, 9.696], [-7.888, 8.105, 9.776], [-4.293, 14.273, 11.398], [-7.065, 9.618, 11.554], [0.135, 8.466, 11.961], [-3.898, 10.818, 11.973], [-0.791, 11.763, 12.063], [-3.108, 7.572, 12.1], [0.503, 5.074, 12.13], [-1.927, 9.643, 13.128], [-5.025, 8.798, 13.238], [-2.881, 12.975, 13.213], [1.816, 7.097, 13.3], [-1.203, 6.399, 13.33], [-0.329, 2.972, 13.334], [-7.622, 7.931, 13.398], [0.998, 10.433, 13.37], [-5.636, 11.97, 13.341], [-3.982, 5.65, 13.401], [-3.793, 10.731, 14.926], [-0.972, 11.654, 14.952], [-2.98, 7.724, 14.943], [-0.154, 8.446, 15.008], [0.625, 5.209, 14.997], [-5.824, 6.706, 15.085], [-2.142, 4.43, 15.099], [2.647, 9.176, 15.134], [-6.596, 9.958, 15.162], [-4.593, 13.939, 15.154], [-1.901, 9.755, 16.425], [-1.141, 6.473, 16.429], [0.828, 10.462, 16.459], [-3.879, 5.756, 16.453], [-2.872, 12.579, 16.462], [-5.606, 11.941, 16.462], [-4.858, 8.622, 16.45], [1.617, 7.21, 16.485], [-0.341, 3.238, 16.505], [-7.609, 7.929, 16.531], [-2.136, 4.47, 17.748], [-0.137, 8.492, 17.704], [-2.857, 7.756, 17.674], [-0.859, 11.797, 17.689], [-3.916, 10.559, 17.668], [-6.631, 9.922, 17.759], [-5.909, 6.52, 17.726], [-4.622, 13.926, 17.754], [0.658, 5.242, 17.712], [2.656, 9.287, 17.767], [-1.104, 6.473, 19.111], [0.866, 10.512, 19.15], [-1.919, 9.714, 19.061], [-3.909, 5.707, 19.139], [-2.893, 12.585, 19.074], [-5.636, 11.917, 19.102], [-4.88, 8.569, 19.031], [-7.643, 7.91, 19.132], [1.661, 7.273, 19.116], [-0.32, 3.27, 19.157], [-2.104, 4.459, 20.573], [-0.134, 8.489, 20.495], [-2.848, 7.759, 20.472], [-0.908, 11.77, 20.526], [-3.917, 10.493, 20.433], [-6.617, 9.896, 20.48], [-5.955, 6.462, 20.473], [-4.653, 13.924, 20.468], [0.688, 5.314, 20.565], [2.671, 9.354, 20.559]]}}, {"contact_face": "(001)", "contact_strains_percent": [-4.2, -4.2], "area_angstrom2": 80.3, "formula": "Cu36Se46Ti45Zn38", "electron_barrier_eV": 1.19, "hole_barrier_eV": 1.1, "interface_energy_J_per_m2": -0.23, "k_mesh": [4, 4, 1], "largest_force_eV_per_angstrom": 0.032, "relaxation_settled": true, "thickest_mixed_layer_angstrom": 0.0, "contact_atoms": 81, "contact_atoms_over_3.6_angstrom_from_the_semiconductors": 56, "structure_from_the_learned_potential": {"lattice_angstrom": [[4.007, 8.015, 0.0], [-8.015, 4.007, 0.0], [0.798, -3.036, 38.778]], "species": ["Ti", "Ti", "Ti", "Ti", "Ti", "Ti", "Ti", "Ti", "Ti", "Ti", "Ti", "Ti", "Ti", "Ti", "Ti", "Ti", "Ti", "Ti", "Se", "Se", "Se", "Se", "Se", "Zn", "Zn", "Zn", "Zn", "Se", "Se", "Se", "Se", "Se", "Zn", "Zn", "Zn", "Zn", "Zn", "Se", "Se", "Se", "Se", "Se", "Zn", "Zn", "Zn", "Zn", "Zn", "Se", "Se", "Se", "Se", "Se", "Zn", "Zn", "Zn", "Zn", "Zn", "Se", "Se", "Se", "Se", "Se", "Zn", "Zn", "Zn", "Zn", "Zn", "Se", "Se", "Se", "Se", "Se", "Zn", "Zn", "Zn", "Zn", "Zn", "Se", "Se", "Se", "Se", "Se", "Zn", "Zn", "Zn", "Zn", "Zn", "Se", "Se", "Se", "Se", "Se", "Zn", "Zn", "Zn", "Zn", "Se", "Se", "Se", "Se", "Se", "Se", "Ti", "Ti", "Ti", "Ti", "Ti", "Ti", "Ti", "Ti", "Ti", "Ti", "Ti", "Ti", "Ti", "Ti", "Ti", "Ti", "Ti", "Ti", "Cu", "Cu", "Cu", "Cu", "Cu", "Cu", "Cu", "Cu", "Cu", "Cu", "Cu", "Cu", "Cu", "Cu", "Cu", "Cu", "Cu", "Cu", "Ti", "Ti", "Ti", "Ti", "Ti", "Ti", "Ti", "Ti", "Ti", "Cu", "Cu", "Cu", "Cu", "Cu", "Cu", "Cu", "Cu", "Cu", "Cu", "Cu", "Cu", "Cu", "Cu", "Cu", "Cu", "Cu", "Cu"], "cartesian_positions_angstrom": [[0.599, 2.547, -15.078], [-0.728, 6.59, -14.883], [-4.779, 5.259, -14.952], [1.905, 5.19, -14.923], [3.218, 7.871, -14.878], [-2.129, 3.914, -14.921], [0.502, 9.251, -14.699], [-3.431, 7.915, -14.808], [-2.129, 10.568, -14.652], [-1.359, 1.937, -13.205], [-2.72, 5.903, -13.12], [-0.049, 4.411, -13.143], [-6.887, 4.736, -13.076], [-4.302, 9.847, -12.997], [1.321, 7.117, -12.972], [-5.392, 7.154, -12.995], [-4.107, 3.468, -12.924], [-1.495, 8.496, -12.839], [-2.309, 10.668, -11.786], [0.725, 9.351, -11.74], [-0.701, 6.294, -11.547], [0.275, 2.495, -11.27], [-4.205, 5.525, -11.124], [2.323, 5.948, -10.45], [-1.744, 1.944, -9.686], [-2.238, 6.029, -9.542], [-6.006, 6.004, -9.352], [2.062, 7.857, -8.592], [-2.045, 8.171, -8.61], [2.062, 4.205, -8.52], [-6.06, 3.845, -8.486], [-2.021, 3.941, -8.4], [-0.055, 7.997, -7.212], [-3.92, 8.057, -7.082], [4.026, 7.99, -7.066], [0.06, 4.047, -7.052], [-4.134, 3.973, -7.022], [0.004, 9.956, -5.683], [-4.008, 6.025, -5.682], [-4.013, 10.021, -5.631], [0.002, 2.013, -5.684], [0.001, 6.049, -5.686], [2.004, 6.011, -4.25], [-2.004, 2.004, -4.25], [-2.004, 6.011, -4.25], [-2.004, 10.018, -4.25], [-6.011, 6.011, -4.25], [2.004, 8.014, -2.834], [-2.004, 4.007, -2.834], [-2.004, 8.014, -2.834], [-6.011, 4.007, -2.834], [-6.011, 8.014, -2.834], [-4.007, 8.014, -1.417], [0.0, 0.0, -1.417], [0.0, 4.007, -1.417], [0.0, 8.014, -1.417], [-4.007, 4.007, -1.417], [-4.007, 10.018, 0.0], [0.0, 2.004, 0.0], [0.0, 6.011, 0.0], [0.0, 10.018, 0.0], [-4.007, 6.011, 0.0], [-2.004, 6.011, 1.417], [-2.004, 10.018, 1.417], [-6.011, 6.011, 1.417], [2.004, 6.011, 1.417], [-2.004, 2.004, 1.417], [-2.004, 8.014, 2.834], [-6.011, 4.007, 2.834], [-6.011, 8.014, 2.834], [2.004, 8.014, 2.834], [-2.004, 4.007, 2.834], [0.0, 4.007, 4.25], [0.0, 8.014, 4.25], [-4.007, 4.007, 4.25], [-4.007, 8.014, 4.25], [0.0, 0.0, 4.25], [-0.005, 6.004, 5.662], [0.044, 10.02, 5.685], [-3.989, 6.014, 5.666], [-4.053, 10.012, 5.672], [-0.003, 2.013, 5.67], [-5.992, 6.223, 7.035], [-1.993, 6.091, 7.086], [-2.015, 9.882, 7.012], [-1.951, 1.884, 7.139], [1.959, 6.028, 7.15], [-6.04, 4.06, 8.29], [-1.959, 4.009, 8.575], [1.841, 8.005, 8.622], [-1.851, 7.986, 8.548], [1.79, 4.046, 8.6], [-4.099, 3.584, 9.496], [-4.043, 11.743, 9.519], [-4.032, 8.234, 9.363], [-1.234, 4.159, 10.941], [-3.482, 9.975, 11.067], [-5.265, 6.194, 11.769], [-4.022, 2.582, 11.708], [-1.044, 1.027, 12.073], [-1.552, 7.422, 12.16], [1.326, 5.985, 12.146], [0.675, 8.305, 12.997], [-1.999, 9.692, 13.209], [-4.536, 10.818, 13.231], [-1.997, 3.01, 13.365], [-0.759, 5.368, 13.397], [-5.936, 8.069, 13.522], [-7.117, 5.587, 13.516], [-4.643, 4.276, 13.537], [-3.482, 6.79, 13.551], [1.347, 6.269, 14.992], [-1.275, 7.592, 15.023], [-6.657, 3.492, 15.232], [-1.344, 0.846, 15.007], [-3.982, 2.153, 15.223], [-3.95, 8.929, 15.238], [0.014, 3.513, 15.293], [-2.652, 4.84, 15.345], [-5.322, 6.206, 15.523], [0.737, 8.18, 16.695], [-4.749, 10.944, 16.686], [-1.924, 9.504, 16.769], [-0.57, 5.631, 16.682], [-6.013, 8.372, 16.731], [-3.198, 6.951, 16.774], [-1.97, 2.736, 16.754], [-7.452, 5.448, 16.769], [-4.678, 4.096, 16.837], [-1.218, 7.564, 18.068], [1.369, 6.271, 18.104], [-3.994, 8.957, 18.04], [-2.61, 4.834, 18.02], [0.031, 3.534, 18.026], [-5.356, 6.234, 18.068], [-3.944, 2.127, 18.107], [-1.363, 0.812, 18.143], [-6.725, 3.476, 18.077], [-3.31, 6.883, 19.501], [-0.633, 5.53, 19.504], [-5.984, 8.228, 19.546], [-4.653, 4.202, 19.55], [-1.964, 2.87, 19.581], [-7.333, 5.534, 19.585], [-1.976, 9.528, 19.575], [0.686, 8.198, 19.638], [-4.662, 10.874, 19.631], [-1.333, 7.472, 21.024], [1.309, 6.178, 21.077], [-3.978, 8.842, 21.068], [-2.588, 4.922, 21.013], [0.039, 3.602, 21.06], [-5.286, 6.267, 21.047], [-3.963, 2.184, 21.081], [-1.364, 0.866, 21.119], [-6.647, 3.485, 21.077], [-3.258, 6.86, 22.408], [-0.646, 5.589, 22.437], [-5.993, 8.258, 22.393], [-4.566, 4.245, 22.275], [-1.948, 2.943, 22.369], [-7.325, 5.576, 22.307], [-1.95, 9.414, 22.367], [0.602, 8.132, 22.422], [-4.742, 10.833, 22.4]]}, "structure_relaxed_in_r2scan": {"lattice_angstrom": [[4.007, 8.015, 0.0], [-8.015, 4.007, 0.0], [0.81, -3.048, 38.743]], "species": ["Ti", "Ti", "Ti", "Ti", "Ti", "Ti", "Ti", "Ti", "Ti", "Ti", "Ti", "Ti", "Ti", "Ti", "Ti", "Ti", "Ti", "Ti", "Se", "Se", "Se", "Se", "Se", "Zn", "Zn", "Zn", "Zn", "Se", "Se", "Se", "Se", "Se", "Zn", "Zn", "Zn", "Zn", "Zn", "Se", "Se", "Se", "Se", "Se", "Zn", "Zn", "Zn", "Zn", "Zn", "Se", "Se", "Se", "Se", "Se", "Zn", "Zn", "Zn", "Zn", "Zn", "Se", "Se", "Se", "Se", "Se", "Zn", "Zn", "Zn", "Zn", "Zn", "Se", "Se", "Se", "Se", "Se", "Zn", "Zn", "Zn", "Zn", "Zn", "Se", "Se", "Se", "Se", "Se", "Zn", "Zn", "Zn", "Zn", "Zn", "Se", "Se", "Se", "Se", "Se", "Zn", "Zn", "Zn", "Zn", "Se", "Se", "Se", "Se", "Se", "Se", "Ti", "Ti", "Ti", "Ti", "Ti", "Ti", "Ti", "Ti", "Ti", "Ti", "Ti", "Ti", "Ti", "Ti", "Ti", "Ti", "Ti", "Ti", "Cu", "Cu", "Cu", "Cu", "Cu", "Cu", "Cu", "Cu", "Cu", "Cu", "Cu", "Cu", "Cu", "Cu", "Cu", "Cu", "Cu", "Cu", "Ti", "Ti", "Ti", "Ti", "Ti", "Ti", "Ti", "Ti", "Ti", "Cu", "Cu", "Cu", "Cu", "Cu", "Cu", "Cu", "Cu", "Cu", "Cu", "Cu", "Cu", "Cu", "Cu", "Cu", "Cu", "Cu", "Cu"], "cartesian_positions_angstrom": [[0.6, 2.569, -15.005], [-0.73, 6.599, -14.862], [-4.807, 5.267, -14.92], [1.895, 5.194, -14.903], [3.211, 7.873, -14.894], [-2.133, 3.911, -14.929], [0.489, 9.249, -14.735], [-3.436, 7.948, -14.839], [-2.121, 10.588, -14.667], [-1.372, 1.934, -13.239], [-2.763, 5.914, -13.183], [-0.067, 4.425, -13.141], [-6.917, 4.736, -13.06], [-4.303, 9.875, -13.025], [1.335, 7.143, -12.989], [-5.387, 7.211, -12.997], [-4.088, 3.46, -12.922], [-1.513, 8.518, -12.855], [-2.314, 10.666, -11.776], [0.738, 9.356, -11.709], [-0.757, 6.326, -11.581], [0.248, 2.499, -11.237], [-4.229, 5.537, -11.14], [2.339, 5.95, -10.483], [-1.743, 1.934, -9.682], [-2.27, 6.038, -9.544], [-6.014, 5.994, -9.349], [2.059, 7.84, -8.593], [-2.044, 8.177, -8.595], [2.065, 4.204, -8.534], [-6.057, 3.832, -8.476], [-2.022, 3.944, -8.402], [-0.053, 7.99, -7.206], [-3.921, 8.056, -7.078], [4.02, 7.984, -7.062], [0.067, 4.046, -7.052], [-4.139, 3.972, -7.011], [0.004, 9.955, -5.675], [-4.008, 6.025, -5.676], [-4.011, 10.018, -5.624], [0.002, 2.01, -5.683], [0.002, 6.045, -5.678], [2.004, 6.011, -4.25], [-2.004, 2.004, -4.25], [-2.004, 6.011, -4.25], [-2.004, 10.018, -4.25], [-6.011, 6.011, -4.25], [2.004, 8.014, -2.834], [-2.004, 4.007, -2.834], [-2.004, 8.014, -2.834], [-6.011, 4.007, -2.834], [-6.011, 8.014, -2.834], [-4.007, 8.014, -1.417], [0.0, 0.0, -1.417], [0.0, 4.007, -1.417], [0.0, 8.014, -1.417], [-4.007, 4.007, -1.417], [-4.007, 10.018, 0.0], [0.0, 2.004, 0.0], [0.0, 6.011, 0.0], [0.0, 10.018, 0.0], [-4.007, 6.011, 0.0], [-2.004, 6.011, 1.417], [-2.004, 10.018, 1.417], [-6.011, 6.011, 1.417], [2.004, 6.011, 1.417], [-2.004, 2.004, 1.417], [-2.004, 8.014, 2.834], [-6.011, 4.007, 2.834], [-6.011, 8.014, 2.834], [2.004, 8.014, 2.834], [-2.004, 4.007, 2.834], [0.0, 4.007, 4.25], [0.0, 8.014, 4.25], [-4.007, 4.007, 4.25], [-4.007, 8.014, 4.25], [0.0, 0.0, 4.25], [-0.01, 6.002, 5.664], [0.043, 10.019, 5.679], [-3.982, 6.015, 5.661], [-4.058, 10.013, 5.666], [-0.005, 2.014, 5.667], [-5.985, 6.23, 7.03], [-1.999, 6.085, 7.1], [-2.018, 9.875, 7.001], [-1.954, 1.876, 7.14], [1.954, 6.027, 7.152], [-6.039, 4.063, 8.275], [-1.96, 4.0, 8.607], [1.828, 7.999, 8.616], [-1.852, 7.993, 8.543], [1.794, 4.044, 8.595], [-4.114, 3.571, 9.514], [-4.046, 11.756, 9.52], [-4.034, 8.253, 9.387], [-1.207, 4.155, 10.952], [-3.461, 9.996, 11.051], [-5.265, 6.192, 11.747], [-4.034, 2.57, 11.745], [-1.039, 1.011, 12.031], [-1.54, 7.429, 12.122], [1.357, 5.97, 12.069], [0.69, 8.276, 12.964], [-2.042, 9.678, 13.235], [-4.527, 10.81, 13.253], [-1.951, 3.016, 13.37], [-0.738, 5.373, 13.388], [-5.956, 8.08, 13.519], [-7.141, 5.574, 13.516], [-4.638, 4.261, 13.574], [-3.469, 6.798, 13.52], [1.346, 6.282, 15.009], [-1.261, 7.586, 15.0], [-6.664, 3.498, 15.236], [-1.353, 0.835, 15.019], [-3.959, 2.125, 15.187], [-3.959, 8.918, 15.224], [0.011, 3.52, 15.288], [-2.631, 4.858, 15.316], [-5.314, 6.205, 15.445], [0.713, 8.171, 16.736], [-4.724, 10.916, 16.719], [-1.934, 9.504, 16.752], [-0.584, 5.616, 16.707], [-6.005, 8.325, 16.735], [-3.219, 6.931, 16.755], [-1.984, 2.788, 16.759], [-7.414, 5.479, 16.763], [-4.641, 4.11, 16.78], [-1.263, 7.548, 18.049], [1.366, 6.233, 18.075], [-3.983, 8.915, 18.031], [-2.616, 4.862, 18.025], [0.026, 3.544, 18.029], [-5.327, 6.219, 18.035], [-3.962, 2.146, 18.07], [-1.346, 0.837, 18.078], [-6.678, 3.497, 18.038], [-3.306, 6.88, 19.526], [-0.634, 5.537, 19.513], [-5.978, 8.214, 19.534], [-4.645, 4.197, 19.521], [-1.972, 2.866, 19.553], [-7.322, 5.532, 19.544], [-1.972, 9.532, 19.548], [0.689, 8.196, 19.583], [-4.646, 10.875, 19.565], [-1.315, 7.502, 21.037], [1.354, 6.193, 21.049], [-3.985, 8.865, 21.039], [-2.603, 4.89, 21.019], [0.03, 3.562, 21.038], [-5.303, 6.233, 21.036], [-3.961, 2.182, 21.05], [-1.333, 0.855, 21.058], [-6.657, 3.507, 21.051], [-3.274, 6.868, 22.344], [-0.631, 5.568, 22.357], [-5.992, 8.233, 22.338], [-4.585, 4.22, 22.26], [-1.952, 2.904, 22.351], [-7.332, 5.561, 22.3], [-1.966, 9.461, 22.327], [0.643, 8.158, 22.363], [-4.701, 10.846, 22.365]]}}], "notes_on_the_results": {"notes": ["in cells 1, 2 and 3 the two interfaces together are rich in the semiconductor's anions, as the search could choose among a face's endings and add atoms; a real contact with fewer to draw on could have another barrier", "a negative interface energy may mean that the two crystals gain by reacting, or may come from where a free chemical potential was put in its range. The barrier is that of the arrangements found, and another search could give a different one", "the search could add or remove atoms at the chemical potentials given, as if from a reservoir, and the interface energy includes what that gained; had the two crystals been their only source, with pure elements left over, the same cells would give 0.73 J/m², or less if those elements reacted in turn", "the calculated gap is 0.2 to 0.4 eV narrower than the measured one"]}, "run_times": ["structure search with the learned potential PET-MAD, 3 runs (158 to 193 atoms): 1,272 to 1,626 s each on 16 vCPUs (AMD EPYC).", "r²SCAN relaxation in our DFT code, 2 runs (158 to 165 atoms): 262 to 456 s each on 16 vCPUs (AMD EPYC).", "r²SCAN single point in our DFT code (158 atoms): 994 s on 60 vCPUs (AMD EPYC).", "r²SCAN relaxation in our DFT code (193 atoms): 400 s on 60 vCPUs (AMD EPYC).", "r²SCAN single point in our DFT code, 2 runs (165 to 193 atoms): 284 to 300 s each on 60 vCPUs (AMD EPYC, Intel Xeon)."]}